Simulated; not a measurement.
{"formula": "CuSn(PO4)2", "space_group": "P2_1/m", "property": "infrared spectrum", "method": {"name": "r²SCAN, from the harmonic vibrations at Γ and the Born charges, with those charges from Berry phases, and with the electronic permittivity in HSE06", "program": "dft", "known_error": "In our tests of r²SCAN on 200 measured infrared and Raman lines of 41 crystals, half of the frequencies were within 1.6% and nine in ten within 7%, soft ones worst, but no intensity was compared with a measurement; none of those tests was on a magnet."}, "notes": ["In our tests HSE06's electronic permittivity was 5% below the measured one in MnO, and 7 to 25% below PBEsol+U's in four oxides.", "By symmetry, the optical modes are 22Ag + 14Bg, seen in Raman spectra alone; and 13Au + 20Bu, seen in infrared spectra alone.", "Only a few kinds of bond are examined in naming a mode's motion, so it may also stretch others.", "The magnetic order has less symmetry than the atoms, and the modes are averaged over its domains, so any splitting that it causes is left out.", "The lines are at their harmonic, transverse frequencies. Stability away from Γ wasn't calculated. Intensities are areas, averaged over directions and for a mole of the formula as it's written. A relative one has the largest as 100, and is null where symmetry forbids the line. Brackets give the direction of the field that is absorbed. Only the main shares of the kinetic energy are given.", "The values leave out spin–orbit coupling.", "The remaining notes are on the crystal's structure and ground state.", "r²SCAN can choose the wrong magnetic order, or give one to a crystal that really has none."], "caution": "Some of these results are doubtful; see the notes after them.", "structure": {"cell": {"a": 4.905, "b": 5.986, "c": 9.867, "beta": 92.96}, "sites": [["Cu", "2e", 0.1236, 0.25, 0.2072], ["Sn", "2e", 0.4368, 0.25, 0.7162], ["P", "2e", 0.6157, 0.25, 0.4052], ["P", "2e", 0.8953, 0.25, 0.9063], ["O", "2e", 0.1964, 0.25, 0.875], ["O", "2e", 0.3086, 0.25, 0.3791], ["O", "2e", 0.6826, 0.25, 0.5595], ["O", "2e", 0.8667, 0.25, 0.0572], ["O", "4f", 0.2676, 0.5548, 0.1673], ["O", "4f", 0.2481, 0.5428, 0.6585]], "relaxed_in": "r²SCAN", "starting_structure": "a calculated one from the Materials Project"}, "values": {"infrared_active_lines": 33, "strongest_line_cm-1": 1079, "its_intensity_km_per_mol": 1864, "total_intensity_km_per_mol": 8836, "highest_polar_longitudinal_frequency_cm-1": 1253, "lines": [{"frequency_cm-1": 61, "symmetry": "Ag", "relative_intensity": null, "raman_active": true, "kinetic_energy": "O 32%, Sn 30%, Cu 27%"}, {"frequency_cm-1": 84, "symmetry": "Bg", "relative_intensity": null, "raman_active": true, "kinetic_energy": "Sn 50%, O 34%"}, {"frequency_cm-1": 90, "symmetry": "Ag", "relative_intensity": null, "raman_active": true, "kinetic_energy": "Cu 50%, Sn 20%, O 19%"}, {"frequency_cm-1": 100, "symmetry": "Bu (⊥ b)", "relative_intensity": 2, "raman_active": false, "kinetic_energy": "Cu 77%"}, {"frequency_cm-1": 115, "symmetry": "Au (∥ b)", "relative_intensity": 0, "raman_active": false, "kinetic_energy": "O 35%, Sn 27%, Cu 20%"}, {"frequency_cm-1": 130, "symmetry": "Bg", "relative_intensity": null, "raman_active": true, "kinetic_energy": "O 64%, Cu 23%"}, {"frequency_cm-1": 145, "symmetry": "Bg", "relative_intensity": null, "raman_active": true, "kinetic_energy": "O 80%", "motion": "turns PO₄ groups"}, {"frequency_cm-1": 151, "symmetry": "Bu (⊥ b)", "relative_intensity": 0, "raman_active": false, "kinetic_energy": "O 55%, P 19%"}, {"frequency_cm-1": 155, "symmetry": "Ag", "relative_intensity": null, "raman_active": true, "kinetic_energy": "Cu 43%, O 39%"}, {"frequency_cm-1": 156, "symmetry": "Ag", "relative_intensity": null, "raman_active": true, "kinetic_energy": "Sn 48%, O 23%, Cu 19%"}, {"frequency_cm-1": 171, "symmetry": "Bg", "relative_intensity": null, "raman_active": true, "kinetic_energy": "O 60%, Cu 18%, Sn 16%"}, {"frequency_cm-1": 177, "symmetry": "Au (∥ b)", "relative_intensity": 0, "raman_active": false, "kinetic_energy": "O 88%", "motion": "turns PO₄ groups"}, {"frequency_cm-1": 189, "symmetry": "Bu (⊥ b)", "relative_intensity": 0, "raman_active": false, "kinetic_energy": "O 54%, Cu 22%"}, {"frequency_cm-1": 195, "symmetry": "Au (∥ b)", "relative_intensity": 11, "raman_active": false, "kinetic_energy": "O 71%, Sn 16%"}, {"frequency_cm-1": 198, "symmetry": "Ag", "relative_intensity": null, "raman_active": true, "kinetic_energy": "O 68%, P 23%", "motion": "shifts PO₄ groups"}, {"frequency_cm-1": 206, "symmetry": "Ag", "relative_intensity": null, "raman_active": true, "kinetic_energy": "O 46%, Sn 36%"}, {"frequency_cm-1": 214, "symmetry": "Bg", "relative_intensity": null, "raman_active": true, "kinetic_energy": "O 61%, Cu 27%"}, {"frequency_cm-1": 221, "symmetry": "Au (∥ b)", "relative_intensity": 6, "raman_active": false, "kinetic_energy": "O 67%, Cu 29%"}, {"frequency_cm-1": 222, "symmetry": "Bu (⊥ b)", "relative_intensity": 8, "raman_active": false, "kinetic_energy": "Sn 49%, O 37%"}, {"frequency_cm-1": 225, "symmetry": "Bg", "relative_intensity": null, "raman_active": true, "kinetic_energy": "O 79%, P 19%", "motion": "shifts PO₄ groups"}, {"frequency_cm-1": 231, "symmetry": "Au (∥ b)", "relative_intensity": 0, "raman_active": false, "kinetic_energy": "O 91%", "motion": "turns PO₄ groups"}, {"frequency_cm-1": 276, "symmetry": "Ag", "relative_intensity": null, "raman_active": true, "kinetic_energy": "O 63%, Cu 17%, P 16%"}, {"frequency_cm-1": 286, "symmetry": "Bu (⊥ b)", "relative_intensity": 7, "raman_active": false, "kinetic_energy": "O 64%, P 22%", "motion": "shifts PO₄ groups"}, {"frequency_cm-1": 317, "symmetry": "Bg", "relative_intensity": null, "raman_active": true, "kinetic_energy": "O 91%"}, {"frequency_cm-1": 318, "symmetry": "Au (∥ b)", "relative_intensity": 1, "raman_active": false, "kinetic_energy": "O 90%"}, {"frequency_cm-1": 319, "symmetry": "Ag", "relative_intensity": null, "raman_active": true, "kinetic_energy": "O 70%, Sn 16%"}, {"frequency_cm-1": 320, "symmetry": "Bu (⊥ b)", "relative_intensity": 12, "raman_active": false, "kinetic_energy": "O 57%, Sn 26%"}, {"frequency_cm-1": 320, "symmetry": "Bg", "relative_intensity": null, "raman_active": true, "kinetic_energy": "O 85%"}, {"frequency_cm-1": 326, "symmetry": "Au (∥ b)", "relative_intensity": 1, "raman_active": false, "kinetic_energy": "O 82%"}, {"frequency_cm-1": 336, "symmetry": "Bu (⊥ b)", "relative_intensity": 5, "raman_active": false, "kinetic_energy": "O 85%", "motion": "turns PO₄ groups"}, {"frequency_cm-1": 346, "symmetry": "Ag", "relative_intensity": null, "raman_active": true, "kinetic_energy": "O 60%, P 21%, Sn 16%"}, {"frequency_cm-1": 358, "symmetry": "Bg", "relative_intensity": null, "raman_active": true, "kinetic_energy": "O 85%", "motion": "stretches Cu–O"}, {"frequency_cm-1": 373, "symmetry": "Au (∥ b)", "relative_intensity": 2, "raman_active": false, "kinetic_energy": "O 87%", "motion": "bends PO₄ groups"}, {"frequency_cm-1": 381, "symmetry": "Ag", "relative_intensity": null, "raman_active": true, "kinetic_energy": "O 65%, Cu 20%"}, {"frequency_cm-1": 386, "symmetry": "Bu (⊥ b)", "relative_intensity": 10, "raman_active": false, "kinetic_energy": "O 58%, Cu 30%"}, {"frequency_cm-1": 466, "symmetry": "Au (∥ b)", "relative_intensity": 4, "raman_active": false, "kinetic_energy": "O 94%", "motion": "bends PO₄ groups"}, {"frequency_cm-1": 467, "symmetry": "Bg", "relative_intensity": null, "raman_active": true, "kinetic_energy": "O 92%", "motion": "stretches Sn–O"}, {"frequency_cm-1": 511, "symmetry": "Ag", "relative_intensity": null, "raman_active": true, "kinetic_energy": "O 90%", "motion": "bends PO₄ groups"}, {"frequency_cm-1": 511, "symmetry": "Au (∥ b)", "relative_intensity": 3, "raman_active": false, "kinetic_energy": "O 58%, P 37%", "motion": "bends PO₄ groups"}, {"frequency_cm-1": 516, "symmetry": "Ag", "relative_intensity": null, "raman_active": true, "kinetic_energy": "O 91%", "motion": "bends PO₄ groups"}, {"frequency_cm-1": 518, "symmetry": "Bu (⊥ b)", "relative_intensity": 5, "raman_active": false, "kinetic_energy": "O 82%, P 15%", "motion": "bends PO₄ groups"}, {"frequency_cm-1": 532, "symmetry": "Au (∥ b)", "relative_intensity": 15, "raman_active": false, "kinetic_energy": "O 80%, P 18%", "motion": "bends PO₄ groups"}, {"frequency_cm-1": 535, "symmetry": "Bu (⊥ b)", "relative_intensity": 6, "raman_active": false, "kinetic_energy": "O 96%", "motion": "bends PO₄ groups"}, {"frequency_cm-1": 549, "symmetry": "Bg", "relative_intensity": null, "raman_active": true, "kinetic_energy": "O 68%, P 29%", "motion": "bends PO₄ groups"}, {"frequency_cm-1": 564, "symmetry": "Bg", "relative_intensity": null, "raman_active": true, "kinetic_energy": "O 83%, P 16%", "motion": "bends PO₄ groups"}, {"frequency_cm-1": 575, "symmetry": "Bu (⊥ b)", "relative_intensity": 4, "raman_active": false, "kinetic_energy": "O 68%, P 27%", "motion": "bends PO₄ groups"}, {"frequency_cm-1": 580, "symmetry": "Ag", "relative_intensity": null, "raman_active": true, "kinetic_energy": "O 69%, P 25%", "motion": "bends PO₄ groups"}, {"frequency_cm-1": 591, "symmetry": "Ag", "relative_intensity": null, "raman_active": true, "kinetic_energy": "O 73%, P 22%", "motion": "bends PO₄ groups"}, {"frequency_cm-1": 596, "symmetry": "Bu (⊥ b)", "relative_intensity": 2, "raman_active": false, "kinetic_energy": "O 77%, P 19%", "motion": "bends PO₄ groups"}, {"frequency_cm-1": 645, "symmetry": "Ag", "relative_intensity": null, "raman_active": true, "kinetic_energy": "O 74%, P 22%", "motion": "bends PO₄ groups"}, {"frequency_cm-1": 647, "symmetry": "Bu (⊥ b)", "relative_intensity": 13, "raman_active": false, "kinetic_energy": "O 74%, P 22%", "motion": "bends PO₄ groups"}, {"frequency_cm-1": 682, "symmetry": "Bu (⊥ b)", "relative_intensity": 16, "raman_active": false, "kinetic_energy": "O 72%, P 26%", "motion": "bends PO₄ groups"}, {"frequency_cm-1": 694, "symmetry": "Ag", "relative_intensity": null, "raman_active": true, "kinetic_energy": "O 75%, P 24%", "motion": "bends PO₄ groups"}, {"frequency_cm-1": 890, "symmetry": "Au (∥ b)", "relative_intensity": 85, "raman_active": false, "kinetic_energy": "O 63%, P 37%", "motion": "stretches P–O antisymmetrically"}, {"frequency_cm-1": 898, "symmetry": "Bg", "relative_intensity": null, "raman_active": true, "kinetic_energy": "O 60%, P 39%", "motion": "stretches P–O antisymmetrically"}, {"frequency_cm-1": 955, "symmetry": "Bu (⊥ b)", "relative_intensity": 14, "raman_active": false, "kinetic_energy": "O 92%", "motion": "stretches P–O"}, {"frequency_cm-1": 960, "symmetry": "Ag", "relative_intensity": null, "raman_active": true, "kinetic_energy": "O 82%, P 18%", "motion": "stretches P–O"}, {"frequency_cm-1": 962, "symmetry": "Au (∥ b)", "relative_intensity": 32, "raman_active": false, "kinetic_energy": "O 60%, P 40%", "motion": "stretches P–O antisymmetrically"}, {"frequency_cm-1": 963, "symmetry": "Bu (⊥ b)", "relative_intensity": 6, "raman_active": false, "kinetic_energy": "O 94%", "motion": "stretches P–O"}, {"frequency_cm-1": 967, "symmetry": "Ag", "relative_intensity": null, "raman_active": true, "kinetic_energy": "O 89%", "motion": "stretches P–O"}, {"frequency_cm-1": 970, "symmetry": "Bg", "relative_intensity": null, "raman_active": true, "kinetic_energy": "O 58%, P 42%", "motion": "stretches P–O antisymmetrically"}, {"frequency_cm-1": 1010, "symmetry": "Ag", "relative_intensity": null, "raman_active": true, "kinetic_energy": "O 78%, P 22%", "motion": "stretches P–O"}, {"frequency_cm-1": 1063, "symmetry": "Bu (⊥ b)", "relative_intensity": 82, "raman_active": false, "kinetic_energy": "O 68%, P 32%", "motion": "stretches P–O antisymmetrically"}, {"frequency_cm-1": 1071, "symmetry": "Ag", "relative_intensity": null, "raman_active": true, "kinetic_energy": "O 70%, P 30%", "motion": "stretches P–O antisymmetrically"}, {"frequency_cm-1": 1079, "symmetry": "Bu (⊥ b)", "relative_intensity": 100, "raman_active": false, "kinetic_energy": "O 67%, P 33%", "motion": "stretches P–O antisymmetrically"}, {"frequency_cm-1": 1100, "symmetry": "Ag", "relative_intensity": null, "raman_active": true, "kinetic_energy": "O 65%, P 35%", "motion": "stretches P–O antisymmetrically"}, {"frequency_cm-1": 1106, "symmetry": "Bu (⊥ b)", "relative_intensity": 7, "raman_active": false, "kinetic_energy": "O 64%, P 36%", "motion": "stretches P–O antisymmetrically"}, {"frequency_cm-1": 1146, "symmetry": "Ag", "relative_intensity": null, "raman_active": true, "kinetic_energy": "O 61%, P 39%", "motion": "stretches P–O antisymmetrically"}, {"frequency_cm-1": 1221, "symmetry": "Bu (⊥ b)", "relative_intensity": 11, "raman_active": false, "kinetic_energy": "O 59%, P 40%", "motion": "stretches P–O antisymmetrically"}]}, "ground_state": {"method": "r²SCAN", "program": "dft", "energy_above_hull_meV_per_atom": 30, "magnetic_order": "antiferromagnetic"}, "notes_on_the_results": {"notes": ["The second strongest line, at 890 cm⁻¹, is 85% as strong as the strongest, so a small error could make them change places.", "The Born charges, as means over directions and each element's atoms, are 2.22 for Cu, 4.22 for Sn, 3.76 for P and −1.74 for O. A line's dipole needn't follow from the mean Born charges, since their principal values run from 1.68 to 2.56 for Cu and from −3.21 to −0.95 for O.", "The remaining notes are on the crystal's structure and ground state.", "Without a U, the gap in r²SCAN of a compound with moments on an open d shell can be several times too narrow."]}, "run_times": {"this_property": ["r²SCAN finite-difference Γ-point phonons with their ground state (48 atoms, 36 k-points, spin-polarised): 18 min on 16 vCPUs (AMD EPYC).", "r²SCAN single point with Berry-phase polarisation, 73 runs (48 atoms, 54 k-points, spin-polarised): 30 s to 2.9 min each on 16 vCPUs, summing to 1.9 h.", "HSE06 single point (48 atoms, 8 k-points, spin-polarised): 3.1 min on 16 vCPUs (Intel Xeon).", "HSE06 DFPT permittivity and Born charges with their ground state (48 atoms, 8 k-points, further k-points of its own for the field's response, spin-polarised): 20 min on 32 vCPUs (Intel Xeon).", "Together these used 47 vCPU-hours."]}}